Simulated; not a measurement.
{"material": "amorphous Zr₆₀B₄₀", "family": "amorphous metals", "design": {"base": "Zr", "second": "B", "second_percent": 40, "third": null, "third_percent": 0, "fourth": null, "fourth_percent": 0}, "nominal_atomic_percent": {"B": 40.0, "Zr": 60.0}, "method": "One cell of this glass, which learned potentials quenched from the melt and DFT then relaxed. One cell's values scatter about the glass's. So fast a quench leaves more disorder than a real glass has, and the composition may really crystallise or unmix. VASP then calculated the cells in r²SCAN at one k-point, without spin. A cell counts as relaxed if no force is over 0.15 eV/Å. For the moduli, our DFT code relaxed the atoms of this cell further, to a tolerance of 0.01 eV/Å, in r²SCAN at one k-point, at VASP's volume and with spin treated as in VASP. No atom moved by more than 0.12 Å. Our DFT code then relaxed the atoms again under each of six strains, at ±1%. A cell gives no moduli if an atom then moves by over 0.15 Å. One k-point is coarse for a metal, so a finer mesh could move the moduli either way. The moduli are Voigt's averages, an upper bound. Neighbours are counted within the mean of their solid-angle shells (but within 0.4 Å of the sum of their covalent radii for a pair of B or P with B, Si, P or Ge), and their means are over the atoms. The mean bond length averages each kind of bond's median. The formation energy is from the elements' crystals and molecules, whose runs had their own cutoff and k-meshes, with no correction.", "check_against_measurements": {"summary": "Against measurements on amorphous metals, this method's mean error, and its root-mean-square error in a change, were: density 3% high and 9% (31 cases); Young's modulus 9% low and 17% (58 cases, and 2 with no value). Over amorphous materials of all sorts, they were 1% high and 2% for 50 bond lengths, and 1% high and 13% for 53 coordination numbers. No formation energy or thermal conductivity was compared. Magnetisations were compared almost only for alloys rich in Fe, Co and Ni. The spins start parallel, so a dilute alloy can keep a moment here and really be no ferromagnet, as Co₄₅Y₅₅ did, with 0.12 T. Moduli for which DFT relaxed the atoms under strain, as here, weren't compared with measurements. In those that were, a learned potential proposed how the atoms shift, which relaxes them less fully, and so gives stiffer values. So this record's method is probably further below measured moduli, on average, than that comparison shows.", "properties": {"density": {"bar": "missed, with an error in a change of 9%, against a bar of 5.5% and 80% for predicting no change", "least_change_taken_as_resolved": "10%"}, "Young's modulus": {"bar": "unchecked", "least_change_taken_as_resolved": "22%"}}}, "atoms_in_the_cell": {"B": 40, "Zr": 60}, "density_g_per_cm3": 6.007, "youngs_modulus_gpa": 101.503, "mean_coordination": 11.14, "mean_bond_length_angstrom": 2.82, "formation_energy_ev_per_atom": -0.324, "bulk_modulus_gpa": 119.037, "shear_modulus_gpa": 37.375, "failures": [], "structure_from_the_learned_potential": {"cubic_cell_side_angstrom": 11.773, "positions_angstrom": {"B": [[0.34, 5.785, 3.367], [10.678, 2.081, 0.458], [9.759, 9.494, 0.645], [8.142, 6.482, 3.562], [1.26, 10.318, 0.081], [10.984, 4.751, 4.233], [0.01, 8.805, 8.569], [10.614, 3.079, 4.22], [3.85, 6.039, 2.161], [0.04, 1.531, 11.055], [0.75, 4.417, 8.651], [6.034, 8.506, 5.746], [7.232, 3.057, 6.818], [4.259, 5.898, 6.214], [2.614, 2.121, 2.596], [4.445, 5.352, 0.69], [7.663, 7.291, 0.656], [3.163, 2.097, 0.927], [5.404, 9.909, 6.464], [6.081, 1.722, 6.939], [3.387, 10.204, 8.816], [5.239, 10.29, 0.887], [11.015, 5.169, 8.776], [6.47, 4.069, 3.551], [0.466, 5.667, 5.106], [9.421, 8.952, 6.621], [8.659, 11.245, 3.852], [3.432, 1.962, 4.07], [3.034, 2.019, 5.75], [4.328, 2.076, 6.965], [3.853, 10.311, 7.106], [0.236, 3.089, 0.025], [3.649, 10.778, 3.702], [11.122, 8.692, 6.9], [7.372, 7.496, 2.37], [6.982, 1.95, 5.498], [7.619, 10.793, 9.275], [11.432, 1.684, 4.824], [3.679, 7.593, 2.864], [4.664, 5.402, 7.76]], "Zr": [[2.878, 0.708, 8.03], [4.999, 3.121, 11.558], [5.26, 7.695, 1.01], [5.137, 3.658, 5.47], [5.325, 9.324, 10.392], [7.816, 10.105, 1.669], [5.688, 9.799, 3.468], [2.639, 4.022, 7.216], [8.005, 1.469, 8.805], [9.334, 1.673, 6.014], [5.492, 11.548, 8.401], [2.895, 9.754, 1.763], [2.239, 8.589, 10.152], [4.307, 7.932, 7.771], [10.653, 2.861, 9.635], [5.454, 3.325, 8.663], [7.291, 8.771, 7.857], [3.529, 11.661, 11.059], [3.53, 8.867, 5.048], [0.41, 5.514, 10.821], [0.673, 8.219, 4.353], [9.222, 5.663, 11.062], [4.741, 0.326, 5.351], [10.071, 6.801, 5.444], [7.254, 5.109, 1.612], [2.124, 4.244, 1.188], [1.101, 0.884, 1.177], [7.132, 1.563, 3.195], [8.437, 4.201, 4.695], [9.897, 11.724, 11.383], [9.863, 7.287, 1.952], [5.692, 6.547, 4.017], [2.028, 2.693, 10.272], [0.78, 11.425, 9.78], [9.994, 10.531, 8.332], [8.323, 8.871, 10.71], [6.614, 0.225, 11.326], [1.691, 0.15, 4.272], [8.245, 8.714, 4.423], [1.547, 7.124, 1.493], [11.304, 10.079, 2.22], [8.259, 2.685, 0.031], [10.108, 1.15, 2.804], [7.563, 11.191, 6.141], [3.417, 5.572, 10.101], [9.866, 7.261, 8.507], [10.682, 4.174, 1.773], [10.641, 10.716, 5.243], [0.441, 1.398, 7.037], [1.31, 3.293, 4.226], [11.118, 4.105, 6.569], [2.74, 5.9, 4.332], [6.771, 6.109, 6.685], [4.514, 3.681, 2.569], [6.381, 6.245, 10.069], [4.509, 0.551, 2.14], [11.368, 8.702, 11.014], [0.988, 6.767, 7.436], [8.563, 4.466, 8.175], [1.455, 9.965, 7.075]]}}, "structure_relaxed_by_dft": {"cubic_cell_side_angstrom": 11.775, "positions_angstrom": {"B": [[0.344, 5.768, 3.227], [10.615, 2.066, 0.444], [9.734, 9.409, 0.676], [8.13, 6.425, 3.583], [1.218, 10.33, 0.049], [11.007, 4.791, 4.155], [0.088, 8.86, 8.533], [10.593, 3.103, 4.226], [3.821, 5.995, 2.141], [11.764, 1.509, 11.068], [0.63, 4.279, 8.568], [6.081, 8.47, 5.706], [7.267, 3.08, 6.855], [4.253, 5.795, 6.294], [2.592, 2.109, 2.602], [4.559, 5.327, 0.732], [7.667, 7.285, 0.669], [3.116, 2.074, 0.896], [5.445, 9.873, 6.434], [6.063, 1.737, 6.948], [3.439, 10.185, 8.808], [5.146, 10.328, 0.839], [10.93, 5.124, 8.797], [6.509, 4.104, 3.526], [0.401, 5.783, 5.001], [9.443, 8.989, 6.582], [8.662, 11.133, 3.753], [3.416, 2.055, 4.106], [3.01, 2.11, 5.809], [4.336, 2.084, 6.995], [3.883, 10.287, 7.101], [0.15, 3.093, 0.025], [3.583, 10.758, 3.735], [11.164, 8.703, 6.893], [7.397, 7.452, 2.376], [7.093, 1.91, 5.581], [7.588, 10.764, 9.387], [11.464, 1.696, 4.796], [3.563, 7.552, 2.84], [4.737, 5.485, 7.93]], "Zr": [[2.887, 0.691, 8.039], [4.956, 3.121, 11.516], [5.255, 7.703, 1.076], [5.161, 3.597, 5.446], [5.289, 9.231, 10.392], [7.756, 9.964, 1.614], [5.78, 9.942, 3.518], [2.744, 4.036, 7.423], [8.005, 1.429, 8.747], [9.44, 1.702, 6.092], [5.535, 11.502, 8.356], [2.847, 9.747, 1.779], [2.153, 8.619, 10.06], [4.309, 7.912, 7.759], [10.642, 2.804, 9.586], [5.519, 3.296, 8.703], [7.329, 8.755, 7.844], [3.51, 11.609, 11.068], [3.598, 8.816, 5.033], [0.543, 5.481, 10.711], [0.651, 8.22, 4.301], [9.337, 5.751, 11.092], [4.676, 0.313, 5.392], [10.018, 6.8, 5.538], [7.315, 5.056, 1.573], [2.082, 4.227, 1.209], [1.036, 0.867, 1.21], [7.134, 1.642, 3.202], [8.458, 4.183, 4.681], [9.844, 11.709, 11.421], [9.89, 7.222, 2.021], [5.667, 6.511, 3.966], [1.985, 2.663, 10.284], [0.675, 11.484, 9.692], [9.931, 10.517, 8.347], [8.321, 8.827, 10.694], [6.553, 0.228, 11.377], [1.672, 0.213, 4.292], [8.264, 8.673, 4.422], [1.495, 7.145, 1.424], [11.191, 10.118, 2.253], [8.223, 2.796, 11.538], [10.032, 1.18, 2.793], [7.58, 11.216, 6.028], [3.558, 5.669, 10.217], [9.927, 7.284, 8.502], [10.621, 4.14, 1.786], [10.639, 10.695, 5.238], [0.552, 1.603, 7.081], [1.286, 3.333, 4.235], [11.056, 4.187, 6.503], [2.747, 5.87, 4.351], [6.762, 6.087, 6.615], [4.539, 3.662, 2.546], [6.428, 6.21, 10.1], [4.431, 0.526, 2.159], [11.324, 8.75, 10.976], [1.003, 6.772, 7.307], [8.514, 4.515, 8.322], [1.517, 9.976, 6.986]]}}, "run_times": ["tight r²SCAN relaxation in our DFT code, 6 runs (100 atoms): 20 to 69 s each on 16 vCPUs (AMD EPYC, Intel Xeon).", "r²SCAN relaxations in our DFT code at a strain of each sign, 13 runs (100 atoms): 37 to 137 s each on 16 vCPUs (AMD EPYC, Intel Xeon)."]}